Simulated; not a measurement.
{"formula": "Fe2CrAl", "space_group": "Fm-3m", "property": "magnetocrystalline anisotropy and orbital moments", "method": {"name": "r²SCAN with spin–orbit coupling, in the projected form, by second variation, summed by tetrahedra, without the spins' canting", "program": "dft", "known_error": "On 20 ferromagnetic metals in our tests, given their measured structures and orders, it had the measured easy direction for 16 and the anisotropy constant within a factor of two for 10, but another order can reverse its sign. r²SCAN has no unique form for spins that can tilt. On 60 random magnets with small cells, in the DFT code but with smearing, older PAW data and coarser k-meshes, the spin–orbit part in its multicollinear form, which we trust less, differed from the projected form's by a median of 21%, and had the other sign for 6."}, "notes": ["The anisotropy is for 0 K, and includes the dipolar energy. We haven't tested the orbital moments against measurements.", "The remaining notes are on the crystal's structure and ground state.", "r²SCAN puts the magnetic metals Cr, Fe and Co too low in energy beside many of their compounds, so one that has been made can seem unstable, most of all where that element is among its competing phases.", "r²SCAN can give a metal moments that are too large, or that the real one lacks, and can choose the wrong order."], "caution": "The crystal's structure or ground state is in some doubt; see the notes after the results.", "values": {"anisotropy_constant_MJ_per_m3": 0.39, "anisotropy_energy_meV_per_magnetic_atom": 0.039, "easy_axis": "c", "direction_is_clear_of_the_k_point_error": true, "orbital_moments_μB": {"spins along c": {"Fe": 0.052, "Cr": -0.011}, "spins along a": {"Fe": 0.049, "Cr": -0.009}}}, "structure": {"cell": {"a": 5.778}, "sites": [["Fe", "8c", 0.25, 0.25, 0.25], ["Cr", "4a", 0, 0, 0], ["Al", "4b", 0.5, 0.5, 0.5]], "relaxed_in": "r²SCAN", "starting_structure": "a calculated one from the Materials Project"}, "ground_state": {"method": "r²SCAN", "program": "dft", "energy_above_hull_meV_per_atom": 176, "magnetic_order": "antiferromagnetic"}, "notes_on_the_results": {"notes": ["In the calculated order, spins are opposed in half of the Cr–Fe pairs at 2.50 Å and in 1/3 of the Fe–Fe pairs at 2.89 Å. The real crystal's pattern can be another.", "Spin–orbit coupling is added to the collinear state by second variation. In r²SCAN the spin moments within atomic spheres are Fe ±2.41, Cr ±1.19 μB. The magnetic atoms are taken to be those of Fe and Cr.", "The easy axis is c. Spins at right angles to it, along a, cost 0.0395 meV per magnetic atom more, so K = 0.393 MJ/m³, to within about 0.046 from the k-points and how they are summed. The order has less symmetry than the crystal, and this is for the domain whose spins are reversed by the shortest step along [011] and kept by that along [110].", "In meV per magnetic atom, the energy along a less that along c is made of +0.080 from spin–orbit coupling in second variation with smearing, +0.009 from removing the smearing and −0.050 from the dipolar fields between the atoms (without a sample's shape). Half the change in each element's spin–orbit energy is Fe +0.063, Cr +0.014, Al +0.001. That splits what two elements cause together equally between them, and would add up to the first part if second order were exact.", "Orbital moments are means over a site's atoms, projected on orthogonalised (Löwdin) atomic orbitals, in second variation, and positive where parallel to the atom's spin.", "The dipolar part is summed over the spin density of the run without spin–orbit coupling. It leaves out each atom's field on itself, taking an atom to be all the points that lie nearest to it. With touching spheres as the atoms, it would be −0.048 meV per magnetic atom, in place of −0.050.", "In its projected form, r²SCAN sees the spin density only along the direction that is being tested, so a tilt of the spins away from that direction has no exchange field. Symmetry lets the spins cant when they lie along some of these directions. The projected form leaves out the energy of that canting, which can exceed the whole anisotropy, and reverse its sign.", "The finest k-mesh has 4,536 points. The directions' energies are summed on it by tetrahedra, which have no smearing but converge more slowly with the k-mesh. The density, the spin and orbital moments and the elements' shares have a Gaussian smearing of 0.1 eV. The PAW data and the cutoff, of 561 eV, are the defaults of the DFT code.", "The remaining notes are on the crystal's structure and ground state.", "In its magnetic order, a distortion strains the crystal by up to 0.6% and shifts atoms by up to 0.06 Å, which is averaged out in the structure that is given."]}, "run_times": {"this_property": ["r²SCAN single point (8 atoms, 567 k-points, spin-polarised): 24 s on 4 vCPUs (Intel Xeon).", "NumPy and SciPy, dipolar sum over the spin density: 4 s on 4 vCPUs (Intel Xeon).", "r²SCAN single point with force-theorem magnetic anisotropy, continued from the converged state (8 atoms, 567 k-points, 4,536-point k-mesh for the non-self-consistent bands, spin-polarised): 7.2 min on 4 vCPUs (Intel Xeon).", "Together these used 31 vCPU-minutes."]}}